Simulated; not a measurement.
{"formula": "C14H11LiO4", "space_group": "P-1", "property": "orbital make-up of the electronic states", "method": {"name": "r²SCAN+rVV10, with Löwdin's projections of the states", "program": "our DFT code", "known_error": "In our tests on 61 crystals, our DFT code and VASP agreed within 0.05 eV on a centre and 1 point on a share nine times in ten, but another choice of orbitals often changes a share by 10 to 60% of itself, and typically moves a centre by 0.1 eV, or by 0.3 for an early metal's d and 0.7 for a metal's p."}, "notes": ["Our DFT code projects the states on free atoms' orbitals, made orthogonal by Löwdin's method, and our own script averages over energy, so counts and shares are approximate.", "A shell's centre is the mean energy of the middle 80% of its filled states, over all its element's atoms, and its marks are the means around their 10% and 90% points. Its count includes its share of the bonds, so a formally empty shell has one too.", "What a shell has below the lowest energy that is counted, as in the 2s bands of N, O and F, is left out, so its count can be short.", "Energies are from the valence-band top, and states are counted down to −12 eV. A shell may have gaps between its marks, so its centre is a mean and needn't be a level. Weight in a distant band can pull a mark far out, and the centre too.", "The shares of the highest filled and the lowest empty state are means over any states that are degenerate with them. Those within 0.3 eV can differ, since a flatter band nearby can outweigh that state.", "The rest of the states lies in shells that aren't named, such as most elements' outer s, or in no orbital, as between the atoms. Most metals' empty p shells aren't projected on, so their neighbours' counts and shares take in part of that weight.", "The remaining notes are on the crystal's structure and ground state.", "The gap in r²SCAN+rVV10 is typically 20 to 30% too narrow, by our tests."], "structure": {"cell": {"a": 5.359, "b": 8.265, "c": 13.14, "alpha": 95.68, "beta": 94.6, "gamma": 95.04}, "sites": [["Li", "2i", 0.2034, 0.0586, 0.0614], ["H", "2i", 0.0467, 0.1635, 0.6307], ["H", "2i", 0.0278, 0.444, 0.9216], ["H", "2i", 0.079, 0.2206, 0.2246], ["H", "2i", 0.1387, 0.3697, 0.3989], ["H", "2i", 0.1622, 0.7743, 0.2094], ["H", "2i", 0.185, 0.6673, 0.4798], ["H", "2i", 0.3712, -0.0054, 0.2929], ["H", "2i", 0.3631, 0.4583, 0.2624], ["H", "2i", 0.4161, 0.7665, 0.0404], ["H", "2i", 0.444, 0.3235, 0.6035], ["H", "2i", 0.4291, 0.1423, 0.4672], ["C", "2i", 0.0118, 0.2948, 0.7778], ["C", "2i", 0.0292, 0.7131, 0.6241], ["C", "2i", 0.0615, 0.7977, 0.7218], ["C", "2i", 0.1288, 0.2608, 0.6884], ["C", "2i", 0.1194, 0.4173, 0.8523], ["C", "2i", 0.2119, 0.7338, 0.5559], ["C", "2i", 0.278, 0.9035, 0.7519], ["C", "2i", 0.3164, 0.9948, 0.857], ["C", "2i", 0.3533, 0.3498, 0.6732], ["C", "2i", 0.3451, 0.5057, 0.8374], ["C", "2i", 0.4277, 0.8398, 0.5855], ["C", "2i", 0.4618, 0.4717, 0.7476], ["C", "2i", 0.461, 0.9234, 0.6832], ["C", "2i", 0.4616, 0.6394, 0.9138], ["O", "2i", 0.1379, 0.9928, 0.9135], ["O", "2i", 0.3388, 0.6643, 0.9958], ["O", "2i", 0.344, 0.2774, 0.0992], ["O", "2i", 0.4673, 0.931, 0.115]], "relaxed_in": "r²SCAN+rVV10", "starting_structure": "a measured one from the Crystallography Open Database"}, "values": {"filled_shells": {"H 1s": {"electrons_per_atom": 0.7, "centre_eV": -5.28, "lower_mark_eV": -9.5, "upper_mark_eV": -2.4}, "C 2p": {"electrons_per_atom": 2.7, "centre_eV": -4.14, "lower_mark_eV": -8.9, "upper_mark_eV": -0.4}, "O 2p": {"electrons_per_atom": 4.8, "centre_eV": -3.21, "lower_mark_eV": -7.4, "upper_mark_eV": -0.6}}, "shares_within_0.3_eV_of_the_valence_band_top_percent": {"C 2p": 93, "O 2p": 6}, "shares_within_0.3_eV_of_the_conduction_band_bottom_percent": {"C 2p": 78, "O 2p": 16, "the rest": 5}, "shares_of_the_highest_filled_state_percent": {"C 2p": 96, "O 2p": 3}, "shares_of_the_lowest_empty_state_percent": {"C 2p": 76, "O 2p": 17, "the rest": 7}}, "ground_state": {"method": "r²SCAN+rVV10", "program": "our DFT code", "energy_above_hull_meV_per_atom": 153, "magnetic_order": "none"}, "notes_on_the_results": {"notes": ["The remaining notes are on the crystal's structure and ground state.", "Its volume ends 5% smaller than in the measured structure from which it began. The calculation leaves out thermal and zero-point expansion."]}, "run_times": {"this_property": ["Our DFT code, r²SCAN+rVV10 single point with density of states (60 atoms, 45 k-points, 385-point k-mesh for the density of states): 2.0 min on 16 vCPUs (AMD EPYC)."]}}